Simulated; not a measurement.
{"formula": "Na3ScF6", "space_group": "P2_1/c", "property": "effective masses", "method": {"name": "r²SCAN without spin–orbit coupling or phonons, as the bare bands' conductivity masses, averaged over each edge's carriers at 300 K", "program": "The DFT code and BoltzTraP2 26.3.1"}, "notes": ["A carrier's mass is the harmonic mean over directions.", "The distance to the next band is the least at one k-point, among the states within 0.1 eV of the edge.", "A density-of-states mass gives the effective density of states at 300 K, and can lie under the conductivity mass where a band isn't parabolic.", "Values are capped at 50 mₑ. A heavier mass is only rough, and the interpolation's noise can make it far too light.", "Coordinates of k are in the reciprocal axes of the conventional cell.", "The remaining notes are on the crystal's structure and ground state.", "The gap of a halide in r²SCAN is typically 25 to 35% too narrow, by our tests."], "caution": "Some of these results are doubtful; see the notes after them.", "structure": {"cell": {"a": 5.536, "b": 5.792, "c": 9.666, "beta": 123.73}, "sites": [["Na", "2a", 0, 0, 0], ["Na", "4e", 0.221, 0.0596, 0.7399], ["Sc", "2d", 0.5, 0, 0.5], ["F", "4e", 0.1474, 0.1792, 0.4455], ["F", "4e", 0.2483, 0.7137, 0.4198], ["F", "4e", 0.3966, 0.0682, 0.2681]], "relaxed_in": "r²SCAN", "starting_structure": "a measured one from the Crystallography Open Database"}, "values": {"electron_mass_mₑ": "over 50", "electron_masses_by_direction_mₑ": {"at 10° from a": "over 50", "at 10° from the normal to the ab plane": "over 50", "along b": "over 50"}, "electron_density_of_states_mass_mₑ": 32, "effective_density_of_conduction_states_at_300_K_per_cm3": 4.6e+21, "conduction_bottom_at": "Γ", "distance_to_the_next_conduction_band_eV": 0.0, "hole_mass_mₑ": 49, "hole_masses_by_direction_mₑ": {"at 11° from the normal to the ab plane": 28, "along b": "over 50", "at 11° from a": "over 50"}, "hole_density_of_states_mass_mₑ": 44, "effective_density_of_valence_states_at_300_K_per_cm3": 7.3e+21, "valence_top_at": "near k = (0, 0.2, 0.33)", "distance_to_the_next_valence_band_eV": 0.0}, "ground_state": {"method": "r²SCAN", "program": "dft", "energy_above_hull_meV_per_atom": 0, "magnetic_order": "none"}, "notes_on_the_results": {"notes": ["Electrons, whose edge lies at Γ: 130 mₑ at 10° from a, 210 at 10° from the normal to the ab plane and 250 along b, with a harmonic mean of 180. Their density-of-states mass, with all bands and valleys, is 32.3 mₑ. At the edge's own wavevector, the next band lies 0.05 eV higher. Among the states within 0.1 eV of the edge, that vertical distance falls to zero.", "Holes, whose edge lies at a point near k = (0, 0.2, 0.33): 27.8 mₑ at 11° from the normal to the ab plane, 66 along b and 100 at 11° from a, with a harmonic mean of 49.3. Their density-of-states mass, with all bands and valleys, is 43.7 mₑ. At the edge's own wavevector, the next band lies 0.03 eV lower. Among the states within 0.1 eV of the edge, that vertical distance falls to zero.", "HSE06 puts the valence top at Γ, so the holes' masses may differ from these."], "on_the_method": {"known_error": "We have no test on bands as narrow as its electrons' and holes', whose masses depend strongly on the functional, and whose real carriers often hop as small polarons."}}, "run_times": {"this_property": ["r²SCAN single point with band energies, 5 runs (20 atoms, 36 k-points): from 7 s (bands at 63 k-points) to 21 s (bands at 320 k-points) on 16 vCPUs (AMD EPYC), summing to 72 s.", "r²SCAN single point with band energies (20 atoms, 36 k-points, bands at 1 k-point): 9 s on 4 vCPUs (AMD EPYC).", "BoltzTraP2, band interpolation and Boltzmann transport (20 atoms, 21 bands, 459 irreducible k-points): 10 s on 4 vCPUs (AMD EPYC).", "Together these used 20 vCPU-minutes."]}}